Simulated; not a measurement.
{"formula": "MnNiIr2", "space_group": "I-4m2", "property": "altermagnetism and spin splitting", "method": {"name": "r²SCAN", "program": "dft", "known_error": "Its classing of a given order agreed with a second analysis for all 137 antiferromagnets in our tests, so it is as sure as the calculated order and structure."}, "notes": ["The values leave out spin–orbit coupling.", "The remaining notes are on the crystal's structure and ground state.", "r²SCAN can give a metal moments that are too large, or that the real one lacks, and can choose the wrong order."], "structure": {"cell": {"a": 3.697, "c": 7.645}, "sites": [["Mn", "2a", 0, 0, 0], ["Ni", "2c", 0, 0.5, 0.25], ["Ir", "2b", 0, 0, 0.5], ["Ir", "2d", 0, 0.5, 0.75]], "relaxed_in": "r²SCAN", "starting_structure": "a calculated one from the Alexandria database"}, "values": {"is_altermagnet": false, "largest_spin_moment_within_a_sphere_μB": 3.48}, "ground_state": {"method": "r²SCAN", "program": "dft", "energy_above_hull_meV_per_atom": 59, "magnetic_order": "antiferromagnetic"}, "notes_on_the_results": {"notes": ["In the calculated order, spins are parallel out to 3.70 Å, and opposed in all of the Mn–Mn pairs at 4.63 Å and in none at 5.23 Å. The real crystal's pattern can be another.", "It isn't an altermagnet, since a translation takes one spin's atoms to the other's, which makes the two spins' bands the same at every k-point. None of the orders that were searched is one."]}}